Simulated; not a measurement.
{"material": "amorphous SiO₂/largely crystalline HfO₂ with an oxide layer of 50% Be and 50% Tm", "family": "dipole layers between amorphous silica and largely crystalline hafnia", "design": {"dopant": "Be", "codopant": "Tm", "share": 50}, "added_cations_1e14_per_cm2": {"Be": 3.63, "Tm": 3.63}, "method": "Learned potentials made this structure. NEP89 quenched the two films, and PET-MAD relaxed them, and then, with every mass set to 25 u, melted the middle of the stack at 5000 K, held it at 3200 K for 4.5 ps, cooled it to 1400 K in 9 ps and then to 100 K, and relaxed it. r²SCAN in our DFT code at 500 eV (PAW, Γ point, dipole correction) then relaxed it for up to 12 steps, towards 0.12 eV/Å. Atoms tagged 0 stayed where the potentials put them, and those tagged 2 moved as one body. The undoped stacks' and crystalline oxides' values were calculated beforehand in our DFT code, with the same PAW files. A threshold shift is the vacuum step of a blank, which is the same stack with a layer of HfO₂, less this stack's. The learned potential is poor for open 4f shells, so it melted Lu in place of Tm, and only the DFT relaxation tells the two apart. There Tm is trivalent, with its 4f electrons held in the core, so their levels are left out of the gap.", "check_against_measurements": "This method missed its check: for six elements, differences between mean shifts were 0.32 V off, where 0.25 was allowed and predicting no change gives 0.44. That supports a large change's direction, and not its size. The other quantities are unchecked. No measured shift was compared for Be. No measured shift was compared for Tm.", "limits": "There is no silicon channel, gate metal or fixed charge, and the layer was put at the interface by hand. The potentials have no explicit long-range electrostatics. PET-MAD's energies favour large dipoles more than r²SCAN's do, so it probably exaggerates differences between layers. The slab's free faces can set its gap. The melt's height is fixed by an assumed volume for each oxide, which the added thickness mostly repeats.", "note": "This is one small glass. Its step scatters from glass to glass by 0.6 to 1.2 V, depending on the layer, so only the mean of many is a prediction. A state's shares are as our DFT code divides it among the atoms, and another division would give other shares.", "caution": "Some of these results are doubtful; see the notes after them.", "zero_of_the_shifts": "The blank only adds HfO₂ to HfO₂, which should shift nothing, yet its vacuum step lies 0.26 ± 0.05 V from that of the stack with no layer, for an unknown cause. So the zero of these shifts is unsure by about that much, and those from the blank were mostly more negative than the measured ones. This layer's mean shift is negative from the blank and positive from the stack with no layer, so the calculation doesn't show which way it moves a threshold.", "threshold_shift_of_all_cells_V": {"mean": -0.06, "standard_error": 0.083, "cells": 127, "mean_from_the_stack_with_no_layer": 0.203}, "r2SCAN": {"vacuum_step_hafnia_less_silica_eV": -2.082, "slab_gap_eV": 3.946, "highest_filled_state_shares": {"O": 0.94, "Si": 0.0, "Hf": 0.04, "Be": 0.01, "Tm": 0.01}, "lowest_empty_state_shares": {"O": 0.38, "Si": 0.0, "Hf": 0.62, "Be": 0.0, "Tm": 0.0}, "threshold_shift_V": 0.659, "largest_force_left_eV_per_angstrom": 0.091, "dopants": {"Be": {"effective_coordination_number": 3.1, "oxygen_bond_angstrom": 1.589, "share_of_its_oxygens_on_Si": 0.58, "share_of_its_oxygens_on_Hf": 0.58}, "Tm": {"effective_coordination_number": 5.3, "oxygen_bond_angstrom": 2.214, "share_of_its_oxygens_on_Si": 0.45, "share_of_its_oxygens_on_Hf": 0.65}}, "Si_O_Si_bridges": 39, "oxygens_on_one_Si": 18, "O_O_bonds": 0}, "structure_from_the_learned_potentials": {"cell_angstrom": [10.5, 10.5, 28.0], "elements": "O O Si O O O O O O Si Si O Si Si Si O O O Si O O O Si O O O Si Si O O Si O O O Si O Si O O Si O O O O O Si O Si O Si Si O O Si Si Si O O O O O Si O O O O Si Si O O O O Hf Hf O Hf O O Hf O Hf O O Hf Hf O Hf O Hf O O O O O O Hf O O O O O Hf O Hf O O Hf Hf O O Hf O O O O O O O O O Hf O O O O Hf O O Hf Hf Hf O O Hf O Hf Hf O O O O O Hf O O Be O Be Tm O Tm Be Tm O Be Tm O O O O O O", "tags": "100001000111110101000100000111101001000111011101100111001001000100101010111212121111222121222211111122111121212122212122121122121111222222221122111111111111111111", "positions_angstrom": [[5.408, 4.514, 9.995], [2.27, 1.735, 8.208], [4.449, 5.534, 6.01], [8.019, 7.15, 5.018], [8.524, 3.012, 6.242], [0.474, 4.532, 10.34], [5.318, 6.712, 5.269], [0.569, 9.319, 8.458], [6.514, 10.289, 7.508], [2.832, 2.222, 9.615], [9.099, 7.358, 13.842], [5.636, 9.143, 9.441], [9.617, 10.486, 13.549], [1.441, 1.73, 12.409], [6.81, 8.898, 8.325], [5.48, 6.856, 17.211], [5.598, 1.404, 5.645], [8.322, 9.0, 8.959], [6.651, 0.181, 5.91], [6.735, 7.722, 7.215], [9.37, 0.597, 7.661], [1.833, 1.874, 10.854], [8.494, 4.187, 7.355], [1.124, 5.967, 8.133], [9.398, 8.479, 6.708], [2.342, 7.92, 6.986], [1.857, 1.486, 6.62], [9.543, 3.858, 9.989], [4.704, 4.57, 16.809], [9.324, 6.228, 12.638], [6.184, 6.672, 13.456], [7.057, 4.287, 8.055], [4.167, 1.244, 9.906], [2.818, 5.676, 5.916], [5.484, 4.293, 8.4], [2.789, 3.879, 9.427], [4.62, 2.615, 6.143], [8.17, 0.663, 5.473], [8.886, 5.684, 6.938], [3.027, 10.028, 13.729], [2.706, 1.06, 13.226], [3.954, 9.436, 11.225], [1.88, 10.378, 6.388], [8.402, 4.889, 10.467], [9.171, 2.488, 10.795], [1.738, 5.193, 9.52], [4.791, 5.529, 7.605], [5.508, 4.441, 11.602], [2.688, 10.041, 15.321], [1.972, 9.331, 7.621], [1.638, 6.504, 6.667], [6.702, 5.605, 12.249], [8.217, 0.377, 12.83], [4.252, 10.062, 9.774], [9.27, 1.555, 6.338], [6.573, 7.714, 5.596], [1.575, 6.018, 13.67], [0.367, 1.914, 6.061], [4.869, 4.063, 5.41], [5.7, 5.875, 14.782], [4.868, 2.918, 7.744], [9.285, 6.987, 6.056], [3.149, 9.836, 8.613], [9.712, 0.728, 15.011], [9.59, 3.572, 8.383], [6.321, 9.27, 5.123], [4.64, 6.044, 16.033], [9.541, 9.507, 7.964], [0.29, 0.584, 12.599], [3.066, 2.214, 5.823], [2.388, 6.351, 10.386], [0.346, 6.641, 5.665], [10.144, 5.057, 17.344], [3.226, 0.123, 17.129], [9.976, 1.148, 19.39], [3.188, 0.73, 21.445], [10.244, 3.948, 15.619], [8.437, 9.821, 20.966], [4.94, 7.727, 19.018], [6.686, 7.416, 22.98], [6.903, 10.252, 17.734], [4.099, 9.362, 18.409], [6.385, 3.494, 19.052], [6.636, 5.017, 17.769], [10.187, 5.977, 21.456], [3.183, 4.603, 22.93], [8.44, 3.312, 22.553], [10.226, 8.708, 19.175], [4.938, 8.564, 22.55], [8.075, 3.704, 17.111], [1.438, 7.093, 21.164], [4.936, 1.848, 21.16], [4.938, 7.095, 21.162], [3.185, 9.853, 22.913], [3.35, 6.804, 15.613], [8.332, 2.416, 18.942], [1.568, 9.007, 17.335], [8.511, 9.078, 17.33], [6.729, 8.706, 19.052], [9.784, 8.848, 13.711], [10.186, 7.415, 22.979], [3.187, 5.976, 21.456], [10.23, 6.217, 19.314], [8.686, 2.469, 15.504], [1.723, 1.078, 18.082], [8.407, 1.222, 17.261], [6.686, 5.98, 21.454], [1.508, 2.841, 19.0], [10.191, 2.163, 22.973], [0.994, 6.504, 17.112], [8.437, 8.567, 22.551], [1.892, 3.936, 17.468], [8.442, 4.572, 20.974], [1.441, 1.847, 21.154], [1.433, 9.819, 20.966], [6.948, 2.14, 14.691], [6.69, 9.859, 22.922], [3.183, 6.704, 19.342], [4.943, 9.82, 20.967], [10.192, 4.605, 22.931], [7.932, 2.269, 12.303], [3.187, 2.16, 22.98], [6.873, 0.941, 19.328], [8.383, 6.177, 17.481], [4.933, 4.569, 20.974], [4.937, 3.312, 22.555], [4.681, 10.098, 13.617], [6.688, 4.606, 22.924], [0.102, 4.73, 13.767], [8.517, 7.67, 18.866], [1.34, 7.525, 18.772], [6.613, 6.204, 19.397], [8.436, 7.096, 21.162], [10.189, 0.728, 21.447], [6.687, 2.166, 22.976], [1.438, 8.563, 22.551], [6.687, 0.73, 21.448], [3.19, 7.413, 22.982], [10.187, 9.857, 22.922], [8.439, 1.847, 21.16], [2.346, 8.639, 13.301], [5.428, 0.084, 16.456], [1.44, 3.312, 22.552], [1.438, 4.568, 20.971], [8.866, 3.445, 13.552], [4.842, 9.11, 12.407], [5.09, 7.617, 12.765], [4.948, 3.348, 19.739], [3.024, 6.704, 12.279], [7.489, 7.542, 13.88], [5.032, 1.412, 14.855], [8.223, 5.655, 11.698], [1.517, 7.664, 15.257], [1.064, 3.154, 13.047], [3.469, 3.41, 17.273], [10.325, 10.317, 17.757], [6.119, 2.998, 12.009], [3.727, 2.052, 16.419], [3.603, 3.003, 19.061], [4.23, 4.937, 12.372], [9.902, 6.629, 15.028], [10.086, 3.59, 18.741]]}, "structure_after_r2SCAN": {"cell_angstrom": [10.5, 10.5, 28.0], "elements": "O O Si O O O O O O Si Si O Si Si Si O O O Si O O O Si O O O Si Si O O Si O O O Si O Si O O Si O O O O O Si O Si O Si Si O O Si Si Si O O O O O Si O O O O Si Si O O O O Hf Hf O Hf O O Hf O Hf O O Hf Hf O Hf O Hf O O O O O O Hf O O O O O Hf O Hf O O Hf Hf O O Hf O O O O O O O O O Hf O O O O Hf O O Hf Hf Hf O O Hf O Hf Hf O O O O O Hf O O Be O Be Tm O Tm Be Tm O Be Tm O O O O O O", "tags": "100001000111110101000100000111101001000111011101100111001001000100101010111212121111222121222211111122111121212122212122121122121111222222221122111111111111111111", "positions_angstrom": [[5.43, 4.562, 9.991], [2.27, 1.735, 8.208], [4.449, 5.534, 6.01], [8.019, 7.15, 5.018], [8.524, 3.012, 6.242], [0.525, 4.546, 10.34], [5.318, 6.712, 5.269], [0.569, 9.319, 8.458], [6.514, 10.289, 7.508], [2.876, 2.262, 9.572], [9.202, 7.482, 13.792], [5.642, 9.15, 9.441], [9.782, 10.616, 13.574], [1.581, 1.859, 12.363], [6.81, 8.898, 8.325], [5.475, 7.148, 17.033], [5.598, 1.404, 5.645], [8.32, 9.009, 8.959], [6.651, 0.181, 5.91], [6.735, 7.722, 7.215], [9.37, 0.597, 7.661], [1.853, 1.938, 10.787], [8.494, 4.187, 7.355], [1.124, 5.967, 8.133], [9.398, 8.479, 6.708], [2.342, 7.92, 6.986], [1.857, 1.486, 6.62], [9.582, 3.883, 9.984], [4.696, 4.852, 16.679], [9.406, 6.385, 12.562], [6.312, 6.812, 13.377], [7.057, 4.287, 8.055], [4.205, 1.27, 9.866], [2.818, 5.676, 5.916], [5.484, 4.293, 8.4], [2.835, 3.913, 9.371], [4.62, 2.615, 6.143], [8.17, 0.663, 5.473], [8.886, 5.684, 6.938], [3.192, 10.215, 13.567], [2.95, 1.268, 13.059], [3.974, 9.477, 11.2], [1.88, 10.378, 6.388], [8.473, 4.955, 10.441], [9.202, 2.534, 10.809], [1.774, 5.214, 9.503], [4.791, 5.529, 7.605], [5.559, 4.557, 11.597], [2.859, 10.343, 15.145], [1.972, 9.331, 7.621], [1.638, 6.504, 6.667], [6.794, 5.707, 12.202], [8.402, 0.465, 12.818], [4.265, 10.092, 9.742], [9.27, 1.555, 6.338], [6.573, 7.714, 5.596], [1.594, 6.233, 13.523], [0.367, 1.914, 6.061], [4.869, 4.063, 5.41], [5.851, 6.035, 14.721], [4.868, 2.918, 7.744], [9.285, 6.987, 6.056], [3.149, 9.836, 8.613], [9.849, 0.884, 15.029], [9.59, 3.572, 8.383], [6.321, 9.27, 5.123], [4.674, 6.294, 15.862], [9.541, 9.507, 7.964], [0.506, 0.672, 12.673], [3.066, 2.214, 5.823], [2.444, 6.379, 10.343], [0.346, 6.641, 5.665], [10.258, 5.395, 17.095], [3.278, 0.408, 16.967], [10.064, 1.487, 19.181], [3.25, 1.019, 21.228], [10.353, 4.112, 15.476], [8.5, 10.11, 20.749], [4.971, 8.019, 18.832], [6.749, 7.705, 22.763], [6.984, 10.555, 17.53], [3.97, 9.596, 18.316], [6.431, 3.806, 18.863], [6.683, 5.31, 17.562], [10.25, 6.266, 21.239], [3.246, 4.892, 22.713], [8.503, 3.602, 22.336], [10.279, 9.027, 18.942], [5.001, 8.853, 22.334], [8.054, 3.961, 16.86], [1.501, 7.382, 20.947], [4.998, 2.137, 20.943], [5.0, 7.384, 20.945], [3.248, 10.142, 22.696], [3.451, 7.062, 15.283], [8.387, 2.739, 18.759], [1.585, 9.301, 17.057], [8.554, 9.343, 17.105], [6.756, 9.016, 18.824], [9.957, 8.96, 13.764], [10.248, 7.704, 22.762], [3.25, 6.265, 21.24], [10.324, 6.54, 19.098], [8.776, 2.702, 15.38], [1.764, 1.371, 17.867], [8.478, 1.508, 17.112], [6.749, 6.269, 21.236], [1.516, 3.128, 18.796], [10.254, 2.452, 22.756], [1.163, 6.786, 16.95], [8.5, 8.856, 22.334], [1.936, 4.217, 17.272], [8.505, 4.861, 20.756], [1.504, 2.136, 20.937], [1.495, 10.108, 20.749], [7.078, 2.228, 14.501], [6.752, 10.148, 22.706], [3.24, 6.955, 19.158], [5.005, 10.109, 20.75], [10.255, 4.894, 22.714], [7.942, 2.339, 12.31], [3.25, 2.449, 22.763], [6.933, 1.241, 19.128], [8.446, 6.445, 17.313], [4.995, 4.858, 20.757], [4.999, 3.601, 22.338], [4.85, 10.241, 13.482], [6.75, 4.895, 22.708], [0.212, 4.86, 13.619], [8.572, 7.974, 18.651], [1.422, 7.869, 18.58], [6.673, 6.508, 19.188], [8.498, 7.385, 20.945], [10.252, 1.017, 21.23], [6.75, 2.455, 22.759], [1.5, 8.852, 22.334], [6.75, 1.019, 21.231], [3.252, 7.702, 22.765], [10.249, 10.146, 22.704], [8.501, 2.136, 20.943], [2.441, 8.849, 13.2], [5.445, 0.343, 16.337], [1.503, 3.601, 22.335], [1.5, 4.857, 20.754], [8.953, 3.606, 13.416], [4.978, 9.222, 12.32], [5.239, 7.752, 12.666], [4.985, 3.649, 19.53], [3.121, 6.906, 12.194], [7.602, 7.712, 13.801], [5.063, 1.659, 14.659], [8.305, 5.753, 11.65], [1.556, 7.921, 15.091], [1.216, 3.282, 12.996], [3.507, 3.685, 17.102], [10.37, 10.632, 17.483], [6.115, 3.1, 12.038], [3.8, 2.336, 16.256], [3.626, 3.274, 18.9], [4.307, 5.11, 12.374], [9.954, 6.706, 14.986], [10.106, 3.921, 18.496]]}, "notes_on_the_results": {"known_limit": "Where our DFT code holds a lanthanide's 4f shell in the core, it uses pslibrary's PAW files with an added f projector. That projector was set by agreement with VASP, so a repeat in VASP isn't wholly independent. "}, "run_times": ["melt and quench of 2 cells with the learned potential PET-MAD, 64 runs (162 atoms): 2,083 to 5,245 s each on 4 vCPUs (AMD EPYC, Intel Xeon).", "r²SCAN relaxation in our DFT code, 128 runs (162 atoms): 116 to 1,040 s each on 16 vCPUs (AMD EPYC, Intel Xeon).", "HSE06 single point in our DFT code, 4 runs (162 atoms): 441 to 1,067 s each on 16 vCPUs (AMD EPYC, Intel Xeon)."]}